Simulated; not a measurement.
{"material": "amorphous Hf₅₈Al₂₁Sc₁₃Ta₈ oxide", "family": "amorphous high-κ oxides", "design": {"base": "Hf", "second": "Sc", "second_percent": 13, "third": "Ta", "third_percent": 8, "fourth": "Al", "fourth_percent": 21, "nitrogen": 0}, "nominal_atomic_percent": {"Al": 7.32, "Hf": 20.21, "O": 65.16, "Sc": 4.53, "Ta": 2.79}, "method": "One cell of this glass, which learned potentials quenched from the melt and DFT then relaxed. One cell's values scatter about the glass's. Springs kept the hot anions from pairing. So fast a quench leaves more disorder than a real glass has, and the composition may really crystallise or unmix. VASP then calculated the cells in r²SCAN+rVV10 at one k-point, without spin. A cell counts as relaxed if no force is over 0.15 eV/Å. A learned potential proposes how the ions follow a strain or a field, and directions in which it slides are pinned. That can leave one cell's modulus a fifth too high. The moduli are Voigt's averages, an upper bound. Neighbours are counted within 1.32 times the cation's usual distance to its three nearest anions, and their means are over the cations. The mean bond length averages each kind of bond's median. The formation energy is from the elements' crystals and molecules, whose runs had their own cutoff and k-meshes, with no correction. The electrons' responses are plain r²SCAN's. The spectrum is of independent electrons on a finer mesh, with the empty bands raised by HSE06's shift. Tauc's line is fitted where α is 30,000 to 200,000 per cm, and no gap is given where it ends well below the cells' lowest transitions. The index is at 633 nm, from ε∞ in a finite field, with that spectrum's dispersion.", "check_against_measurements": {"summary": "Against measurements on dense films and bulk glasses of oxides and oxynitrides, this method's mean error, and its root-mean-square error in a change, were: density 1% low and 5% (45 cases); Young's modulus 18% low and 21% (29 cases); index 1% high and 3% (34 cases); dielectric constant κ 3% low and 37% (76 cases); Tauc gap 13% low and 23% (31 cases, and 1 with no value). Over amorphous materials of all sorts, they were 1% high and 2% for 50 bond lengths, and 1% high and 13% for 53 coordination numbers. No formation energy or thermal conductivity was compared.", "properties": {"density": {"bar": "met", "least_change_taken_as_resolved": "12%"}, "Young's modulus": {"bar": "missed, with an error in a change of 21% (23% among films), against a bar of 11% and 64% for predicting no change", "least_change_taken_as_resolved": "26%"}, "refractive index": {"bar": "missed, with an error in a change of 4.1% among films, against a bar of 3.5% and 19% for predicting no change", "least_change_taken_as_resolved": "7%"}, "dielectric constant κ": {"bar": "missed, with an error in a change of 37% (45% among films), against a bar of 15% and 90% for predicting no change", "least_change_taken_as_resolved": "57%"}, "Tauc gap": {"bar": "missed, with an error in a change of 23%, against a bar of 9% and 39% for predicting no change", "least_change_taken_as_resolved": "26%"}, "mean bond length": {"bar": "missed, with an error in a change of 2.7% among films, against a bar of 2% and 22% for predicting no change", "least_change_taken_as_resolved": "4%"}, "mean coordination number": {"bar": "missed, with an error in a change of 13% (15% among films), against a bar of 10% and 69% for predicting no change", "least_change_taken_as_resolved": "17%"}}}, "atoms_in_the_cell": {"Al": 7, "Hf": 20, "O": 64, "Sc": 4, "Ta": 3}, "density_g_per_cm3": 7.828, "youngs_modulus_gpa": 149.18, "mean_coordination": 6.029, "mean_bond_length_angstrom": 2.052, "formation_energy_ev_per_atom": -3.58, "static_dielectric_constant": 18.088, "refractive_index": 2.039, "tauc_gap_ev": 5.105, "bulk_modulus_gpa": 115.604, "shear_modulus_gpa": 58.05, "electronic_dielectric_constant": 4.04, "hse06_gap_between_levels_at_gamma_ev": 5.075, "failures": [], "structure_from_the_learned_potential": {"cubic_cell_side_angstrom": 10.559, "positions_angstrom": {"Al": [[3.027, 0.647, 7.928], [10.366, 8.588, 0.597], [4.686, 3.199, 7.544], [1.648, 0.582, 0.107], [9.644, 9.265, 3.206], [7.537, 1.621, 7.836], [6.794, 0.068, 4.817]], "Hf": [[8.185, 4.649, 7.339], [3.281, 5.786, 5.925], [4.946, 0.677, 1.821], [8.849, 6.556, 4.726], [4.425, 8.744, 4.139], [9.007, 9.195, 7.638], [8.394, 0.354, 10.458], [0.048, 2.259, 8.516], [7.364, 3.635, 1.266], [2.17, 0.437, 3.533], [1.046, 6.703, 3.212], [0.662, 5.946, 7.766], [8.207, 6.735, 9.996], [10.374, 2.438, 1.696], [5.645, 9.285, 9.549], [6.249, 7.581, 6.681], [2.604, 8.36, 8.94], [5.224, 5.609, 9.209], [3.689, 6.986, 1.529], [3.641, 3.301, 0.498]], "O": [[4.631, 3.52, 9.305], [9.932, 2.309, 3.703], [8.36, 7.829, 3.24], [0.036, 2.226, 6.456], [6.425, 3.094, 7.101], [6.949, 5.044, 10.445], [10.532, 7.932, 7.572], [2.917, 7.352, 3.543], [9.015, 8.792, 9.716], [1.619, 6.617, 9.425], [10.334, 1.374, 10.468], [0.45, 8.427, 2.302], [7.819, 0.704, 6.294], [6.94, 6.128, 8.141], [4.103, 5.495, 0.258], [8.599, 2.994, 8.422], [9.432, 4.114, 1.017], [2.198, 4.98, 4.25], [9.126, 0.571, 8.507], [1.81, 2.394, 4.33], [1.696, 4.636, 6.604], [10.159, 5.313, 3.697], [2.093, 9.761, 7.547], [5.564, 2.578, 1.202], [1.836, 1.387, 9.026], [8.429, 10.378, 4.091], [3.867, 4.209, 2.315], [8.445, 3.256, 5.549], [3.779, 1.868, 6.996], [7.116, 4.254, 3.131], [3.396, 1.257, 0.56], [8.182, 7.924, 6.132], [5.319, 7.531, 2.622], [6.39, 1.803, 4.427], [9.343, 5.711, 8.723], [3.822, 8.318, 0.107], [1.806, 6.148, 1.474], [6.959, 8.888, 8.106], [9.777, 5.348, 6.277], [9.797, 6.84, 0.605], [6.739, 0.763, 9.18], [0.293, 10.41, 4.123], [4.689, 4.038, 5.092], [2.815, 9.699, 4.968], [1.55, 3.43, 0.963], [6.56, 7.686, 0.125], [4.388, 5.002, 7.413], [1.177, 0.838, 1.831], [1.244, 9.392, 10.3], [5.799, 9.36, 5.636], [4.711, 7.521, 8.399], [0.021, 7.701, 4.752], [4.022, 10.164, 8.938], [10.197, 10.219, 6.379], [2.274, 7.196, 6.888], [0.658, 4.089, 8.973], [3.958, 1.662, 3.357], [4.748, 7.087, 5.415], [5.945, 10.026, 3.265], [3.525, 9.86, 2.47], [9.053, 9.666, 1.464], [8.264, 1.833, 1.294], [6.366, 10.17, 0.742], [7.156, 5.537, 5.611]], "Sc": [[1.156, 8.915, 6.009], [6.921, 8.58, 2.029], [0.391, 3.899, 5.102], [0.544, 5.169, 0.185]], "Ta": [[6.731, 3.556, 4.84], [9.56, 1.063, 5.192], [3.378, 3.416, 3.877]]}}, "structure_relaxed_by_dft": {"cubic_cell_side_angstrom": 10.531, "positions_angstrom": {"Al": [[3.021, 0.687, 7.876], [10.35, 8.57, 0.607], [4.649, 3.28, 7.48], [1.641, 0.589, 0.101], [9.63, 9.185, 3.233], [7.504, 1.629, 7.819], [6.774, 0.082, 4.807]], "Hf": [[8.169, 4.65, 7.347], [3.269, 5.801, 5.799], [4.938, 0.674, 1.814], [8.801, 6.512, 4.716], [4.433, 8.712, 4.156], [9.004, 9.157, 7.636], [8.367, 0.341, 10.442], [0.04, 2.247, 8.5], [7.34, 3.635, 1.27], [2.165, 0.371, 3.481], [1.04, 6.648, 3.218], [0.695, 5.918, 7.728], [8.18, 6.714, 9.986], [10.33, 2.432, 1.69], [5.627, 9.285, 9.507], [6.248, 7.547, 6.682], [2.591, 8.359, 8.871], [5.178, 5.651, 9.203], [3.66, 7.035, 1.526], [3.623, 3.3, 0.491]], "O": [[4.573, 3.579, 9.253], [9.874, 2.297, 3.693], [8.323, 7.766, 3.216], [0.024, 2.209, 6.45], [6.403, 3.112, 7.086], [6.93, 5.036, 10.429], [0.028, 7.917, 7.58], [2.912, 7.25, 3.648], [9.004, 8.78, 9.717], [1.676, 6.58, 9.382], [10.298, 1.367, 10.427], [0.486, 8.401, 2.301], [7.799, 0.737, 6.263], [6.916, 6.116, 8.159], [4.151, 5.495, 0.355], [8.569, 2.995, 8.42], [9.393, 4.116, 1.007], [2.148, 4.889, 4.191], [9.078, 0.574, 8.476], [1.772, 2.298, 4.321], [1.725, 4.618, 6.549], [10.115, 5.275, 3.689], [2.089, 9.771, 7.495], [5.553, 2.561, 1.177], [1.845, 1.405, 9.005], [8.405, 10.294, 4.107], [3.831, 4.066, 2.35], [8.429, 3.302, 5.555], [3.74, 1.933, 6.937], [7.095, 4.291, 3.128], [3.368, 1.253, 0.588], [8.192, 7.884, 6.139], [5.295, 7.516, 2.619], [6.39, 1.818, 4.393], [9.339, 5.717, 8.71], [3.829, 8.308, 0.054], [1.806, 6.151, 1.469], [6.975, 8.858, 8.1], [9.768, 5.341, 6.266], [9.784, 6.825, 0.614], [6.705, 0.762, 9.16], [0.289, 10.365, 4.114], [4.677, 4.016, 5.109], [2.813, 9.654, 4.948], [1.529, 3.428, 0.932], [6.523, 7.667, 0.117], [4.371, 5.082, 7.363], [1.144, 0.831, 1.814], [1.245, 9.371, 10.263], [5.802, 9.346, 5.64], [4.708, 7.55, 8.347], [10.509, 7.704, 4.699], [4.012, 10.175, 8.881], [10.181, 10.18, 6.377], [2.278, 7.187, 6.819], [0.654, 4.082, 8.912], [3.949, 1.56, 3.392], [4.785, 7.071, 5.391], [5.926, 10.003, 3.266], [3.519, 9.744, 2.425], [9.042, 9.64, 1.487], [8.248, 1.829, 1.303], [6.36, 10.146, 0.743], [7.121, 5.547, 5.633]], "Sc": [[1.158, 8.887, 5.971], [6.898, 8.559, 2.023], [0.367, 3.874, 5.087], [0.539, 5.164, 0.168]], "Ta": [[6.709, 3.576, 4.84], [9.54, 1.033, 5.177], [3.348, 3.316, 3.929]]}}, "run_times": ["melt and quench on the learned potential PET-MAD-S 1.6 (with VASP's single points, to correct its pressure), 6 runs (98 to 103 atoms): 3,973 to 4,304 s each on 4 vCPUs (Intel Xeon).", "r²SCAN+rVV10 relaxation in VASP, 6 runs (98 to 103 atoms): 418 to 1,370 s each on 16 vCPUs (AMD EPYC).", "r²SCAN response to a field in VASP, 4 runs (98 to 103 atoms): 975 to 2,135 s each on 16 vCPUs (AMD EPYC, Intel Xeon).", "r²SCAN+rVV10 force constants in VASP, 4 runs (98 to 103 atoms): 607 to 1,016 s each on 16 vCPUs (AMD EPYC, Intel Xeon).", "r²SCAN+rVV10 elastic constants in VASP, 6 runs (98 to 103 atoms): 890 to 2,615 s each on 16 vCPUs (AMD EPYC, Intel Xeon).", "HSE06 levels in VASP, 4 runs (98 to 103 atoms): 173 to 333 s each on 16 vCPUs (Intel Xeon).", "r²SCAN optical spectrum in VASP, 4 runs (98 to 103 atoms): 607 to 878 s each on 16 vCPUs (AMD EPYC, Intel Xeon)."]}